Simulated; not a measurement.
{"formula": "Ra2LuMoO6", "space_group": "Immm", "property": "orbital make-up of the electronic states", "method": {"name": "r²SCAN+U (U = 2.7 eV on Mo), with Löwdin's projections of the states", "program": "our DFT code", "known_error": "In our tests on eleven compounds of Cr to Ni, VASP's U, which acts on other orbitals than our DFT code's, gave the d states 1 to 9 points more of the valence edge, in one made the lowest empty state another band's, and moved the d states' centre up by up to 0.4 eV and the anion's p down by up to 0.6 in the five where those were compared, while another choice of orbitals often changes a share by 10 to 60% of itself."}, "notes": ["Our DFT code projects the states on free atoms' orbitals, made orthogonal by Löwdin's method, and our own script averages over energy, so counts and shares are approximate.", "A shell's centre is the mean energy of the middle 80% of its filled states, over all its element's atoms, and its marks are the means around their 10% and 90% points. Its count includes its share of the bonds, so a formally empty shell has one too.", "What a shell has below the lowest energy that is counted, as in the 2s bands of N, O and F, is left out, so its count can be short.", "Energies are from the valence-band top, and states are counted down to −12 eV. A shell may have gaps between its marks, so its centre is a mean and needn't be a level. Weight in a distant band can pull a mark far out, and the centre too.", "The U lowers the filled states of the shell that it acts on and raises the empty ones, so these figures depend on its size.", "The shares of the highest filled and the lowest empty state are means over any states that are degenerate with them. Those within 0.3 eV can differ, since a flatter band nearby can outweigh that state.", "The rest of the states lies in shells that aren't named, such as most elements' outer s, or in no orbital, as between the atoms. Most metals' empty p shells aren't projected on, so their neighbours' counts and shares take in part of that weight.", "The empty d shell of Ra is projected on for the shares, and not for the counts.", "The d shells of Ra and Lu are wide enough to take in part of the neighbours' states, so their weight in the filled states can be too high.", "r²SCAN puts Lu's filled 4f levels too high, so their centre is too shallow.", "These states are calculated without spin–orbit coupling, which would split Lu 4f.", "The remaining notes are on the crystal's structure and ground state.", "Nearly all the compounds of Ra from which the hull is built are copies of like elements' compounds, so a missing competing phase is likelier than usual.", "The gap in r²SCAN+U may be too narrow, but a U on Mo or W can also open a gap in a crystal that is really a metal.", "r²SCAN+U can choose the wrong magnetic order, or give one to a crystal that really has none.", "A U can give moments to a compound with one d electron that really has none, as it does the metal SrVO₃, and VO₂, whose ions really pair.", "With a U, an order of the d orbitals can distort a crystal far more than it really does."], "caution": "The crystal's structure or ground state is in some doubt; see the notes after the results.", "structure": {"cell": {"a": 5.908, "b": 5.971, "c": 8.48}, "sites": [["Ra", "4i", 0, 0, 0.2508], ["Lu", "2b", 0, 0.5, 0.5], ["Mo", "2d", 0.5, 0, 0.5], ["O", "4j", 0.5, 0, 0.2609], ["O", "8n", 0.233, 0.2626, 0]], "relaxed_in": "r²SCAN+U (U = 2.7 eV on Mo)", "starting_structure": "a guess, made by putting other elements into another crystal's structure, with its cell estimated from like compounds, by learned potentials and a fit to DFT's volumes"}, "values": {"filled_shells": {"Lu 5d": {"electrons_per_atom": 1.4, "centre_eV": -4.28, "lower_mark_eV": -8.8, "upper_mark_eV": -2.4}, "Lu 4f": {"electrons_per_atom": 14.0, "centre_eV": -3.4, "lower_mark_eV": -3.8, "upper_mark_eV": -2.8}, "Mo 4d": {"electrons_per_atom": 3.5, "centre_eV": -4.87, "lower_mark_eV": -6.3, "upper_mark_eV": -1.1}, "O 2p": {"electrons_per_atom": 5.1, "centre_eV": -3.49, "lower_mark_eV": -5.6, "upper_mark_eV": -2.1}}, "shares_within_0.3_eV_of_the_valence_band_top_percent": {"Mo 4d": 46, "O 2p": 43, "Ra 6d": 4, "Lu 5d": 3, "Lu 4f": 1, "the rest": 3}, "shares_within_0.3_eV_of_the_conduction_band_bottom_percent": {"Mo 4d": 64, "O 2p": 18, "Lu 5d": 11, "Ra 6d": 4, "the rest": 3}, "shares_of_the_highest_filled_state_percent": {"O 2p": 46, "Mo 4d": 46, "Ra 6d": 3, "the rest": 4}, "shares_of_the_lowest_empty_state_percent": {"Mo 4d": 70, "Lu 5d": 13, "O 2p": 9, "Ra 6d": 5, "the rest": 2}}, "ground_state": {"method": "r²SCAN+U", "program": "our DFT code", "energy_above_hull_meV_per_atom": 0, "magnetic_order": "antiferromagnetic"}, "notes_on_the_results": {"notes": ["The remaining notes are on the crystal's structure and ground state.", "The crystal's relaxation began in space group Fm-3m with 10 atoms in the primitive cell, and didn't keep that symmetry.", "The electrons with a U may settle in several states, and this is the lowest that a search found in this cell."]}, "run_times": {"this_property": ["Our DFT code, r²SCAN+U single point with density of states, 2 runs (20 atoms, 6×6×6 k-mesh, 12×12×12 k-mesh for the density of states, spin-polarised): 4.8 to 5.8 min each on 16 vCPUs (Intel Xeon).", "Of these, the runs added for the analysis of the shells (methods run: r²SCAN+U) used 93 vCPU-minutes.", "Of these, the runs added for the analysis of the band edges (methods run: r²SCAN+U) used 76 vCPU-minutes.", "A calculation may also rest on runs that weren't added for it."]}}